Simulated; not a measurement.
{"formula": "Fe2(OH)3Cl", "space_group": "C2/m", "property": "phonon spectrum", "method": {"name": "harmonic phonons by finite displacements in r²SCAN+U", "program": "Our DFT code for the forces and phonopy 4.13 for the interpolation, with our own scripts for the force constants and sums", "known_error": "In our tests of r²SCAN, 11 of 136 crystals with a measured structure had an imaginary mode, and in 7 crystals whose lowest mode was at 20i to 73i cm⁻¹, VASP's lay within 9 cm⁻¹ of it."}, "notes": ["The force constants are from frozen waves at 6 distinct wavevectors, on a superlattice that is at least 12 Å across.", "The LO–TO splitting is from Born charges and ε∞ found by perturbation theory in our DFT code with PBEsol+U, on the crystal as relaxed in PBEsol+U, with a U of 3.5 eV on Fe, so the longitudinal modes and the highest frequency are less sure than the rest.", "The optical frequencies at Γ are without the shift of the longitudinal modes.", "The zone's boundary is listed only where a wave doubles the cell.", "The forces are those of its calculated ferrimagnetic order at 0 K.", "The dispersion's lines are in the reciprocal axes of the conventional cell, and run from Γ up to the wave that doubles the primitive cell. A point with * is interpolated, which is least sure for the lowest branches, and can make a real mode imaginary. At ζ = 0 the longitudinal modes have their shift for that direction.", "A negative frequency is an imaginary one.", "Wavevectors q are in the reciprocal axes of the conventional cell.", "The remaining notes are on the crystal's structure and ground state.", "In our tests on oxides, the gap in r²SCAN with a U missed measured ones by 0.5 eV on average, and was about as often too wide as too narrow.", "r²SCAN+U can choose the wrong magnetic order, or give one to a crystal that really has none.", "With a U, an order of the d orbitals can distort a crystal far more than it really does."], "caution": "Some of these results are doubtful; see the notes after them.", "values": {"has_imaginary_modes": true, "most_imaginary_frequency_cm-1": -85, "most_imaginary_at": "Γ", "highest_frequency_cm-1": 3747, "optical_frequencies_at_gamma_cm-1": [-85, 88, 89, 100, 126, 130, 133, 133, 156, 159, 160, 169, 177, 186, 189, 237, 247, 279, 295, 304, 315, 316, 335, 356, 386, 398, 404, 409, 427, 430, 432, 446, 448, 595, 647, 664, 670, 717, 725, 769, 794, 802, 815, 836, 837, 3703, 3707, 3709, 3711, 3725, 3725], "highest_longitudinal_frequency_at_gamma_cm-1": 3747, "frequencies_at_zone_boundary_cm-1": {"q = (1, 0, 1/2)": [-49, 71, 75, 94, 112, 113, 124, 126, 133, 137, 141, 145, 151, 161, 165, 177, 189, 208, 223, 275, 276, 278, 297, 325, 344, 347, 371, 376, 383, 398, 405, 420, 429, 431, 432, 442, 611, 648, 667, 673, 736, 740, 743, 795, 815, 821, 830, 845, 3703, 3707, 3710, 3711, 3727, 3740], "q = (0, 0, 1/2)": [-38, 51, 88, 93, 98, 103, 120, 129, 133, 146, 149, 149, 157, 168, 181, 183, 184, 214, 234, 246, 249, 284, 286, 307, 324, 338, 358, 387, 398, 411, 416, 421, 423, 424, 439, 467, 627, 644, 670, 679, 709, 746, 748, 781, 791, 814, 841, 861, 3703, 3707, 3709, 3715, 3727, 3732], "q = (1/2, 1/2, 1/2)": [40, 80, 84, 89, 110, 112, 124, 130, 135, 138, 143, 150, 152, 153, 169, 178, 188, 210, 224, 242, 279, 286, 296, 313, 335, 348, 352, 385, 404, 405, 408, 414, 421, 426, 437, 448, 630, 653, 668, 668, 723, 741, 759, 783, 813, 819, 833, 838, 3708, 3708, 3710, 3710, 3729, 3731], "q = (1/2, 1/2, 0)": [45, 48, 53, 87, 91, 118, 121, 128, 133, 143, 145, 151, 157, 158, 168, 175, 184, 188, 239, 242, 293, 298, 301, 302, 322, 340, 357, 387, 390, 410, 410, 420, 429, 440, 441, 456, 631, 637, 662, 670, 726, 750, 752, 781, 806, 824, 835, 835, 3706, 3708, 3709, 3718, 3726, 3728], "q = (1, 0, 0)": [74, 77, 88, 96, 107, 121, 130, 132, 134, 134, 146, 149, 150, 151, 178, 180, 189, 211, 211, 260, 267, 287, 292, 308, 311, 345, 379, 387, 401, 405, 409, 413, 414, 426, 434, 455, 595, 662, 664, 689, 736, 743, 754, 777, 781, 823, 842, 845, 3703, 3709, 3713, 3714, 3729, 3730]}, "dispersion_cm-1": {"(ζ, 0, 0)": {"ζ = 0": [-85, 0, 0, 0, 88, 89, 100, 126, 130, 133, 137, 157, 159, 161, 169, 177, 185, 205, 237, 247, 280, 295, 305, 315, 316, 355, 356, 386, 398, 409, 423, 427, 430, 445, 446, 462, 595, 647, 664, 673, 717, 744, 769, 794, 802, 815, 837, 845, 3703, 3707, 3709, 3719, 3725, 3736], "ζ = 1/2*": [-27, 44, 71, 86, 91, 98, 111, 124, 136, 138, 144, 152, 156, 166, 171, 172, 181, 199, 250, 255, 262, 293, 294, 306, 324, 352, 359, 389, 389, 417, 419, 421, 427, 434, 438, 454, 595, 664, 664, 673, 728, 731, 762, 788, 795, 821, 839, 845, 3702, 3708, 3710, 3717, 3725, 3734], "ζ = 1": [74, 77, 88, 96, 107, 121, 130, 132, 134, 134, 146, 149, 150, 151, 178, 180, 189, 211, 211, 260, 267, 287, 292, 308, 311, 345, 379, 387, 401, 405, 409, 413, 414, 426, 434, 455, 595, 662, 664, 689, 736, 743, 754, 777, 781, 823, 842, 845, 3703, 3709, 3713, 3714, 3729, 3730]}, "(0, ζ, 0)": {"ζ = 0": [-85, 0, 0, 0, 88, 89, 100, 126, 130, 133, 142, 156, 159, 160, 175, 177, 186, 189, 237, 247, 279, 304, 315, 316, 321, 335, 360, 386, 404, 409, 427, 430, 432, 433, 447, 448, 595, 647, 668, 670, 717, 725, 770, 794, 802, 829, 836, 837, 3703, 3709, 3711, 3724, 3725, 3725], "ζ = 1/2*": [-17, 59, 88, 92, 92, 99, 110, 114, 135, 141, 142, 146, 162, 170, 172, 174, 184, 189, 240, 252, 260, 295, 312, 313, 319, 340, 355, 388, 396, 412, 416, 421, 429, 435, 437, 450, 632, 635, 654, 680, 726, 743, 758, 781, 808, 821, 833, 837, 3706, 3708, 3711, 3718, 3726, 3728], "ζ = 1": [74, 77, 88, 96, 107, 121, 130, 132, 134, 134, 146, 149, 150, 151, 178, 180, 189, 211, 211, 260, 267, 287, 292, 308, 311, 345, 379, 387, 401, 405, 409, 413, 414, 426, 434, 455, 595, 662, 664, 689, 736, 743, 754, 777, 781, 823, 842, 845, 3703, 3709, 3713, 3714, 3729, 3730]}, "(0, 0, ζ)": {"ζ = 0": [-85, 0, 0, 0, 88, 89, 100, 126, 130, 133, 140, 158, 159, 167, 169, 177, 185, 196, 237, 247, 279, 295, 315, 316, 321, 340, 356, 386, 398, 409, 427, 429, 430, 439, 446, 456, 595, 647, 664, 680, 717, 725, 769, 794, 802, 815, 837, 850, 3703, 3707, 3709, 3717, 3725, 3736], "ζ = 1/4*": [-53, 33, 74, 78, 89, 92, 99, 129, 132, 139, 143, 157, 159, 166, 169, 179, 184, 191, 236, 252, 266, 291, 308, 309, 326, 338, 357, 384, 391, 417, 422, 426, 427, 433, 440, 462, 608, 656, 657, 683, 717, 726, 763, 787, 803, 810, 839, 856, 3703, 3707, 3709, 3716, 3726, 3734], "ζ = 1/2": [-38, 51, 88, 93, 98, 103, 120, 129, 133, 146, 149, 149, 157, 168, 181, 183, 184, 214, 234, 246, 249, 284, 286, 307, 324, 338, 358, 387, 398, 411, 416, 421, 423, 424, 439, 467, 627, 644, 670, 679, 709, 746, 748, 781, 791, 814, 841, 861, 3703, 3707, 3709, 3715, 3727, 3732]}}, "density_of_states": {"bin_width_cm-1": 200, "percent_of_modes": [32, 21, 13, 15, 7, 0, 0, 0, 0, 0, 0, 0, 0, 0, 0, 0, 0, 0, 11], "percent_imaginary": 0.6}, "mean_frequency_cm-1": null, "zero_point_energy_meV_per_atom": null, "vibrational_entropy_J_per_K_mol_atoms": null, "isochoric_heat_capacity_J_per_K_mol_atoms": null}, "structure": {"cell": {"a": 10.452, "b": 7.084, "c": 6.349, "beta": 119.04}, "sites": [["Fe", "2a", 0, 0, 0], ["Fe", "2c", 0, 0, 0.5], ["Fe", "4e", 0.25, 0.25, 0], ["O", "4i", 0.2275, 0, 0.1694], ["O", "8j", 0.0328, 0.1988, 0.7652], ["H", "4i", 0.2683, 0, 0.3423], ["H", "8j", 0.0342, 0.3035, 0.2747], ["Cl", "4i", 0.2888, 0, 0.7265]], "relaxed_in": "r²SCAN+U (U = 2.5 eV on Fe)", "starting_structure": "a calculated one from the Materials Cloud three-dimensional crystals database, as copied in the data set Massive Atomic Diversity"}, "ground_state": {"method": "r²SCAN+U", "program": "our DFT code", "energy_above_hull_meV_per_atom": 0, "magnetic_order": "ferrimagnetic"}, "notes_on_the_results": {"notes": ["There are imaginary modes at 3 of the 6 wavevectors that were calculated. The lowest calculated mode is 85i cm⁻¹ at Γ. It has 91% of its kinetic energy on O. H moves furthest. So the crystal would distort at 0 K, unless zero-point motion prevents it. Heat can make such a structure stable, which harmonic phonons can't show.", "The sums over the modes don't count as values, since they need every mode to be real. With every imaginary mode, which is 0.6% of all, taken as a real one of the same size, the sums over the zone give a mean frequency of 741 cm⁻¹, a zero-point energy of 137.7 meV per atom, and at 298 K an entropy of 18.7 and a heat capacity of 16.6 J/(K·mol of atoms). The lowest gap in the spectrum runs from 467 to 595 cm⁻¹.", "Its d or f orbitals are ordered, and how its modes split depends on which of their states the search found.", "The remaining notes are on the crystal's structure and ground state.", "The crystal's relaxation began in space group R-3m with 18 atoms in the primitive cell, and didn't keep that symmetry.", "Its opposed Fe moments are equal, as in an antiferromagnet, and it counts as ferrimagnetic only because no symmetry relates their sites."]}, "run_times": {"this_property": ["Our DFT code, r²SCAN+U single point, 146 runs (spin-polarised): from 10 s (18 atoms, 96 k-points) to 1.8 min (36 atoms, 48 k-points) on 16 vCPUs (AMD EPYC), summing to 2.5 h.", "Our DFT code, PBEsol+U single point, 4 runs (18 atoms, spin-polarised): from 7 s (24 k-points, light settings) to 13 s (48 k-points) on 4 vCPUs (AMD EPYC), summing to 38 s.", "Our DFT code, PBEsol+U single point (18 atoms, 192 k-points, spin-polarised): 16 s on 16 vCPUs (AMD EPYC).", "Our DFT code, PBEsol+U search for the lowest filling of the orbitals, 2 runs (18 atoms, 16 k-points, spin-polarised, light settings): 11 to 20 s each on 4 vCPUs (AMD EPYC).", "Our DFT code, PBEsol+U relaxation (18 atoms, 48 k-points, spin-polarised, 7 steps): 15 s on 16 vCPUs (AMD EPYC).", "Our DFT code, PBEsol+U single point with band energies, 2 runs (18 atoms, 192 k-points, spin-polarised): 12 s (bands at 25 k-points) and 17 s (bands at 97 k-points) on 16 vCPUs (AMD EPYC).", "Our DFT code, PBEsol+U DFPT permittivity and Born charges with their ground state (18 atoms, 80 k-points, further k-points of its own for the field's response, spin-polarised): 1.8 min on 16 vCPUs (AMD EPYC).", "phonopy, phonon spectrum and thermal properties from given force constants (18 atoms): 7 s on 4 vCPUs (AMD EPYC).", "phonopy, phonon density of states from given force constants (18 atoms): 4 s on 4 vCPUs (AMD EPYC).", "phonopy, phonon dispersion from given force constants (18 atoms): 2 s on 4 vCPUs (AMD EPYC).", "Together these used 41 vCPU-hours."]}}